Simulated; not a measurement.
{"formula": "Rh5Zn4Ga", "space_group": "P4/mmm", "property": "phonon-limited electrical resistivity", "method": {"name": "Harmonic phonons and their coupling to the electrons by linear response in r²SCAN, without spin–orbit coupling, and then the Boltzmann equation, whose result our own script scales to the converged plasma energy", "program": "dft", "known_error": "In our tests it gave 0.35 to 1.6 times the measured resistivities of 37 compounds, and typically 0.85 times."}, "notes": ["The mesh of phonons stands for a supercell 12 Å wide. The electrons' smearing of 0.4 eV, with which the phonons were calculated, can hide a weak charge-density wave. For the sums over the Fermi surface, the phonons and their coupling were interpolated onto a much denser mesh.", "The resistivity that is given without an axis is the inverse of the conductivity's mean over directions, the mean free path is a mean too, and the plasma energy a root mean square.", "In our tests on 20 superconductors, λ in r²SCAN was typically 1.5 times the value inferred from experiment."], "caution": "Some of these results are doubtful; see the notes after them.", "structure": {"cell": {"a": 2.986, "c": 14.936}, "sites": [["Rh", "1a", 0, 0, 0], ["Rh", "2g", 0, 0, 0.1998], ["Rh", "2g", 0, 0, 0.402], ["Zn", "2h", 0.5, 0.5, 0.0999], ["Zn", "2h", 0.5, 0.5, 0.2981], ["Ga", "1d", 0.5, 0.5, 0.5]], "relaxed_in": "r²SCAN", "starting_structure": "a calculated one from the Alexandria database"}, "values": {"resistivity_300K_microohm_cm": 4.8, "resistivity_by_axis_300K_microohm_cm": {"a": 4.3, "c": 6.3}, "resistivity_rise_300K_percent_per_K": 0.36, "resistivity_77K_microohm_cm": 0.81, "resistivity_of_8nm_wire_along_best_of_three_axes_300K_microohm_cm": 15, "current_weighted_mean_free_path_300K_nm": 21, "drude_lifetime_300K_fs": 26, "electronic_thermal_conductivity_by_wiedemann_franz_300K_W_per_m_K": 150, "plasma_energy_eV": 6.3, "plasma_energy_by_axis_eV": {"a": 6.7, "c": 5.5}, "root_mean_square_fermi_speed_1e6_m_per_s": 0.73, "states_of_both_spins_at_fermi_level_per_eV_per_atom": 0.38, "electron_phonon_coupling_lambda": 0.16, "transport_electron_phonon_coupling": 0.17, "phonon_energy_below_which_half_of_the_transport_coupling_lies_meV": 15, "phonon_energy_below_which_half_of_the_resistivity_at_77K_lies_meV": 13}, "ground_state": {"method": "r²SCAN", "program": "dft", "energy_above_hull_meV_per_atom": 11, "magnetic_order": "none"}, "notes_on_the_results": {"notes": ["In μΩ cm, the resistivity is 1207 times the transport coupling, λ_tr, over the square of the plasma energy in eV, times 0.97 for how fully 300 K excites the phonons, and times 0.96 for the rest: the current favours the states that scatter least, and the bands change within kT of the Fermi level. The rise with temperature and the value at 77 K are by Ziman's formula, which at 77 K lay 10 to 80% above the full Boltzmann equation in our tests.", "The wire is a square one along a, the best of three directions at right angles, whose walls scatter every electron diffusely. Wires in other directions may differ: in our two tests on cubic metals, they gave up to 7% more in NiAl, and about twice as much in ReO₃.", "The mean free path isn't scaled to the converged plasma energy, and its convergence with the mesh for the Fermi surface wasn't checked. With an eighth of the points on the mesh for the Fermi surface, the resistivity comes out within 1%, and the wire's differs by under 1%. The full mesh's density of states is within 3% of the converged one. The phonons' own mesh wasn't refined. At q = (0, 0, 0.5), q = (0.5, 0, 0.5) and q = (0.5, 0.5, 0.5) in the reciprocal axes of the cell that is given, where a distortion would double the primitive cell, the phonons are merely interpolated, so an instability there could be missed."]}, "run_times": {"this_property": ["r²SCAN single point, 2 runs (10 atoms): 6 s (64 k-points) and 17 s (676 k-points) on 4 vCPUs (Intel Xeon).", "r²SCAN relaxation (10 atoms, 324 k-points, 4 steps): 13 s on 16 vCPUs (Intel Xeon).", "r²SCAN DFPT electron–phonon coupling with its ground state, Boltzmann resistivity and Eliashberg equations (10 atoms, 432 k-points, 16-point q-mesh, 8,192-point fine k- and q-mesh): 14 min on 60 vCPUs (Intel Xeon).", "Together these used 14 vCPU-hours."]}}